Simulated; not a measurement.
{"formula": "Ba6Nd2Ti4O17", "space_group": "P6_3/mmc", "property": "relaxed structure and formation energy", "method": {"name": "r²SCAN", "program": "our DFT code", "known_error": "On compounds of trivalent lanthanides with 4f in the core in our tests, it missed measured volumes by 1.5% and five formation enthalpies by 0.1 eV per atom on average. Its competing phases and elements may have used any of our builds. Put on one zero, their energies agreed within 0.13 meV per atom in nine of ten, but about one magnetic run in fifty ended in another state."}, "notes": ["A learned potential took the relaxation's first steps, and DFT finished it. No distortion of lower symmetry was looked for, except any that an order of spins or orbitals brings, so the crystal may be unstable against one.", "The hull is built from a list of measured and predicted phases of these elements, in the same method. Most of those were relaxed by a learned potential and then loosely by DFT, which in a few left the potential's cell as it was.", "A label such as Ba1 counts that element's sites, in the structure's order.", "The formation energy is relative to bcc Ba, double hcp Nd, ω-Ti (lower in r²SCAN than its usual form) and O₂ molecules.", "Our list of phases has no other structure of this formula, so none was compared.", "Nd is calculated as trivalent, with its 4f electrons held in the core, so their moment and levels are left out. Its PAW file is pslibrary's, regenerated with an added f projector that was set by agreement with VASP.", "Holding 4f in the core leaves false steps in formation energy from one lanthanide to the next. In our tests against measurement, and relative to La₂O₃, the sesquioxides in plain r²SCAN are bound too weakly by 0.4 eV for each Pr, 0.25 for Nd and 0.1 for Sm, and too strongly by up to 0.1 for Tb to Er and 0.2 for Tm. Gd's and Lu's, with 4f in the valence, are 0.15 and 0.2 too weak on that scale. The steps are smaller in alloys. The energy above the hull mostly cancels these steps. A frozen 4f shell overstates the lanthanides' contraction. In our r²SCAN tests against measured cells, insulators' volumes were typically 2% too large with Pr or Nd and 1 to 2% too small with Dy to Tm, against 0.5% too large with Y, La or Lu.", "The gap in r²SCAN is usually too narrow, but the 4f levels that are left out, above all Pr's and Tb's, can really lie inside a wide gap, and make the real one narrower still."], "values": {"formation_energy_eV_per_atom": -3.366, "energy_above_hull_meV_per_atom": 19, "band_gap_eV": 3.26, "gap_is_direct": true, "least_direct_gap_eV": 3.26, "density_g_per_cm3": 5.54, "volume_Å3_per_atom": 16.27, "magnetic_order_without_4f_moments": "none", "dimensions_of_bonding": 3, "is_polar": false, "nearest_neighbours_Å": {"Ti–O": 1.77, "Nd–O": 2.3, "Ba–O": 2.48}, "neighbours": {"Ba1": "12 O (6 at 2.86 and 6 at 3.47 Å) [distorted BaO₁₂ icosahedron]", "Ba2": "12 O (6 at 3.01 and 6 at 3.02 Å) [BaO₁₂ anticuboctahedron]", "Ba3": "10 O (1 at 2.48, 3 at 2.97 and 6 at 3.03 Å)", "Ba4": "9 O (3 at 2.71 and 6 at 3.04 Å)", "Nd": "6 O (3 at 2.30 and 3 at 2.37 Å) [NdO₆ octahedron, angles 81 to 95°]", "Ti1": "6 O (3 at 1.90 and 3 at 2.07 Å) [TiO₆ octahedron, angles 80 to 95°]", "Ti2": "4 O (1 at 1.77 and 3 at 1.83 Å) [TiO₄ tetrahedron]", "O1": "1 Ti at 1.77 Å and 4 Ba (1 at 2.48 and 3 at 3.47 Å)", "O2": "2 Ti at 2.07 Å (84° apart) and 4 Ba (2 at 2.71 and 2 at 3.01 Å)", "O3": "1 Ti at 1.83 Å, 1 Nd at 2.37 Å and 3 Ba (1 at 2.86 and 2 at 3.03 Å)", "O4": "1 Ti at 1.90 Å, 1 Nd at 2.30 Å and 4 Ba (1 at 2.97, 1 at 3.02 and 2 at 3.04 Å)"}, "shortest_distances_of_other_pairs_Å": {"Ti–Ti": 2.76, "Ba–Ti": 3.49, "Ba–Nd": 3.65, "Ba–Ba": 3.82}, "lowest_mixture_of_other_formulas": [{"formula": "Ba2TiO4", "space_group": "P2_1/c", "share_of_atoms": 0.483, "formation_energy_eV_per_atom": -3.286, "structure_is_from": "the Materials Project"}, {"formula": "BaTiO3", "space_group": "R3m", "share_of_atoms": 0.345, "formation_energy_eV_per_atom": -3.408, "structure_is_from": "the Materials Project"}, {"formula": "Nd2O3", "space_group": "Ia-3", "share_of_atoms": 0.172, "formation_energy_eV_per_atom": -3.616, "structure_is_from": "the Materials Project"}], "energy_above_that_mixture_meV_per_atom": 19}, "measured": ["Measured at an unlisted temperature: a = 5.993 Å and c = 29.929 Å (Kuang et al., Chemistry of Materials 14, 4359, 2002; COD 4002505). The relaxed volume is 1.4% larger. In the measured cell, the relaxed fractional coordinates put every atom within 0.09 Å of its measured place.", "Measured: volume 16.05 Å³/atom (diffraction)."], "structure": {"cell": {"a": 6.003, "c": 30.245}, "sites": [["Ba", "2a", 0, 0, 0], ["Ba", "2b", 0, 0, 0.25], ["Ba", "4f", "1/3", "2/3", 0.0888], ["Ba", "4f", "1/3", "2/3", 0.6869], ["Nd", "4e", 0, 0, 0.1262], ["Ti", "4f", "1/3", "2/3", 0.2044], ["Ti", "4f", "1/3", "2/3", 0.5518], ["O", "4f", "1/3", "2/3", 0.0067], ["O", "6h", 0.4817, 0.9634, 0.25], ["O", "12k", 0.1701, 0.3402, 0.5742], ["O", "12k", 0.1783, 0.3566, 0.1712]], "relaxed_in": "r²SCAN", "before_relaxation": {"source": "a measured one from the Crystallography Open Database", "space_group": "P6_3/mmc", "cell": {"a": 5.993, "c": 29.929}, "sites": [["Ba", "2a", 0, 0, 0], ["Ba", "2b", 0, 0, 0.25], ["Ba", "4f", "1/3", "2/3", 0.0878], ["Ba", "4f", "1/3", "2/3", 0.6853], ["Nd", "4e", 0, 0, 0.1264], ["Ti", "4f", "1/3", "2/3", 0.2051], ["Ti", "4f", "1/3", "2/3", 0.5527], ["O", "4f", "1/3", "2/3", 0.0039], ["O", "6h", 0.478, 0.956, 0.25], ["O", "12k", 0.1705, 0.341, 0.5754], ["O", "12k", 0.1782, 0.3564, 0.17]]}}, "notes_on_the_results": {"notes": ["Through its 9 to 12 O, each Ba shares faces with 3 to 6 Ba, 0 to 3 Nd and 0 to 6 Ti, edges with 0 to 6 Ba, 0 to 3 Nd and 0 to 6 Ti, and corners with 0 to 12 Ba and 0 to 3 Ti. Through its 6 O, Nd shares faces with 5 Ba, edges with 3 Ba, and corners with 6 Ti. Through its 6 O, Ti1 shares faces with 7 Ba and 1 Ti, and corners with 3 Ba and 3 Nd. Through its 4 O, Ti2 shares edges with 6 Ba, and corners with 1 Ba and 3 Nd.", "The relaxed crystal is itself among the listed phases, one from the Materials Project, and the Materials Project or the COD lists a sample in its space group.", "No moments survive from a start with parallel spins.", "The band gap is direct, at Γ."]}, "run_times": {"relaxation_and_ground_state": ["The learned potential PET-OMat, first guess at the structure, which DFT may not use (58 atoms): 10 s on 4 vCPUs (Intel Xeon).", "Our DFT code, r²SCAN single point, 2 runs (58 atoms): 15 s (16 k-points, spin-polarised) and 30 s (72 k-points) on 16 vCPUs.", "Our DFT code, r²SCAN relaxation (58 atoms, 16 k-points, 7 steps): 23 s on 16 vCPUs (AMD EPYC).", "Our DFT code, r²SCAN single point with band energies, 2 runs (58 atoms, 16 k-points): 21 s (bands at 3 k-points) and 22 s (bands at 26 k-points) on 16 vCPUs.", "Together these used 30 vCPU-minutes."]}}